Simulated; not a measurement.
{"material": "amorphous In₇₆Ga₁₁Si₇Zn₆ oxide", "family": "amorphous oxide semiconductors", "design": {"base": "In", "second": "Ga", "second_percent": 11, "third": "Zn", "third_percent": 6, "fourth": "Si", "fourth_percent": 7}, "nominal_atomic_percent": {"Ga": 4.39, "In": 30.34, "O": 60.08, "Si": 2.79, "Zn": 2.4}, "method": "One cell of this glass, which learned potentials quenched from the melt and DFT then relaxed. One cell's values scatter about the glass's. Springs kept the hot anions from pairing. So fast a quench leaves more disorder than a real glass has, and the composition may really crystallise or unmix. VASP then calculated the cells in r²SCAN+rVV10 at one k-point, without spin. A cell counts as relaxed if no force is over 0.15 eV/Å. A learned potential proposes how the ions follow a strain or a field, and directions in which it slides are pinned. That can leave one cell's modulus a fifth too high. The moduli are Voigt's averages, an upper bound. Neighbours are counted within 1.32 times the cation's usual distance to its three nearest anions, and their means are over the cations. The mean bond length averages each kind of bond's median. The formation energy is from the elements' crystals and molecules, whose runs had their own cutoff and k-meshes, with no correction. The electrons' responses are plain r²SCAN's. ε∞ is from our DFT code, by perturbation theory on a 3×3×3 mesh, with the cells as VASP had relaxed them. The ions' part of κ is VASP's, with Born charges from a finite field at one k-point. The spectrum is VASP's, of independent electrons on a 3×3×3 mesh, with the empty bands raised by HSE06's shift. Tauc's line is fitted where α is 30,000 to 200,000 per cm, and no gap is given where it ends well below the cells' lowest transitions. The index is at 633 nm, from our DFT code's ε∞, with that spectrum's dispersion.", "check_against_measurements": {"summary": "Against measurements on dense films and bulk glasses of oxides and oxynitrides, this method's mean error, and its root-mean-square error in a change, were: density 1% low and 5% (45 cases); Young's modulus 18% low and 21% (29 cases); index 1% high and 3% (34 cases); dielectric constant κ 3% low and 37% (76 cases); Tauc gap 13% low and 23% (31 cases, and 1 with no value). Over amorphous materials of all sorts, they were 1% high and 2% for 50 bond lengths, and 1% high and 13% for 53 coordination numbers. No formation energy or thermal conductivity was compared. Those cases had ε∞ from VASP's finite field at one k-point, so the index and κ with our DFT code's ε∞ haven't been compared with measurements.", "properties": {"density": {"bar": "met", "least_change_taken_as_resolved": "12%"}, "Young's modulus": {"bar": "missed, with an error in a change of 21% (23% among films), against a bar of 11% and 64% for predicting no change", "least_change_taken_as_resolved": "26%"}, "refractive index": {"bar": "missed, with an error in a change of 4.1% among films, against a bar of 3.5% and 19% for predicting no change", "least_change_taken_as_resolved": "7%"}, "dielectric constant κ": {"bar": "missed, with an error in a change of 37% (45% among films), against a bar of 15% and 90% for predicting no change", "least_change_taken_as_resolved": "57%"}, "mean bond length": {"bar": "missed, with an error in a change of 2.7% among films, against a bar of 2% and 22% for predicting no change", "least_change_taken_as_resolved": "4%"}, "mean coordination number": {"bar": "missed, with an error in a change of 13% (15% among films), against a bar of 10% and 69% for predicting no change", "least_change_taken_as_resolved": "17%"}}}, "atoms_in_the_cell": {"Ga": 4, "In": 30, "O": 59, "Si": 3, "Zn": 2}, "density_g_per_cm3": 6.331, "youngs_modulus_gpa": 111.751, "mean_coordination": 5.385, "mean_bond_length_angstrom": 2.099, "formation_energy_ev_per_atom": -1.896, "static_dielectric_constant": 14.483, "refractive_index": 2.096, "bulk_modulus_gpa": 99.467, "shear_modulus_gpa": 42.564, "electronic_dielectric_constant": 4.171, "hse06_gap_between_levels_at_gamma_ev": 2.455, "failures": [], "structure_from_the_learned_potential": {"cubic_cell_side_angstrom": 10.899, "positions_angstrom": {"Ga": [[1.056, 10.796, 3.404], [4.682, 0.427, 10.693], [8.896, 3.023, 1.93], [0.431, 1.995, 8.025]], "In": [[3.019, 2.613, 9.063], [4.947, 8.389, 0.026], [9.637, 10.03, 1.485], [1.059, 4.539, 3.024], [10.662, 9.536, 9.542], [5.806, 8.452, 6.028], [4.632, 4.48, 3.048], [3.144, 5.495, 0.232], [2.847, 9.276, 5.779], [7.856, 4.863, 4.447], [0.182, 4.805, 6.217], [3.209, 5.739, 5.661], [10.601, 9.894, 6.569], [7.374, 5.755, 0.574], [5.625, 3.435, 10.654], [1.841, 9.033, 0.802], [2.95, 2.007, 5.322], [2.057, 7.212, 8.413], [7.717, 1.134, 10.699], [5.406, 6.012, 8.455], [8.755, 7.149, 6.647], [7.176, 7.759, 3.21], [8.883, 4.376, 9.068], [8.309, 1.599, 7.406], [10.095, 1.975, 4.724], [0.393, 1.822, 0.62], [7.479, 9.048, 9.108], [5.249, 0.435, 7.841], [5.151, 10.559, 2.902], [10.695, 7.456, 3.724]], "O": [[3.3, 3.944, 4.586], [7.279, 3.341, 6.716], [4.298, 6.436, 3.811], [1.877, 5.476, 7.299], [0.443, 10.627, 0.373], [9.712, 5.619, 7.697], [6.662, 9.636, 4.212], [1.319, 6.103, 4.516], [4.095, 1.318, 3.606], [1.636, 0.113, 5.166], [6.086, 1.709, 9.556], [1.001, 2.606, 9.7], [0.754, 3.285, 4.688], [2.059, 2.359, 7.194], [8.934, 2.331, 9.279], [3.064, 7.341, 1.558], [3.621, 9.007, 3.773], [4.018, 4.346, 9.507], [9.168, 0.48, 5.825], [6.764, 7.563, 7.719], [6.857, 4.899, 9.499], [3.99, 2.141, 0.346], [5.553, 9.87, 9.612], [1.265, 8.516, 6.8], [3.604, 0.655, 9.074], [7.226, 10.738, 7.652], [7.094, 6.961, 5.171], [3.75, 10.004, 0.906], [10.653, 3.526, 1.658], [0.959, 9.076, 2.767], [7.543, 3.488, 0.798], [10.784, 0.265, 8.177], [6.011, 3.885, 4.545], [3.956, 6.98, 9.657], [5.036, 4.872, 6.758], [9.665, 8.573, 5.273], [8.979, 8.594, 2.75], [3.923, 7.494, 6.592], [4.863, 2.191, 6.479], [1.528, 1.307, 2.343], [6.859, 7.594, 10.653], [10.104, 0.202, 3.456], [9.215, 1.305, 1.217], [9.6, 5.813, 4.998], [8.633, 3.053, 3.733], [5.413, 8.188, 2.161], [4.631, 10.161, 6.238], [5.202, 5.083, 1.106], [8.689, 10.145, 10.448], [1.208, 6.016, 10.445], [9.43, 5.644, 10.737], [6.12, 0.379, 1.167], [10.569, 8.064, 0.297], [7.583, 5.834, 2.614], [1.753, 8.833, 9.602], [2.762, 4.166, 1.875], [0.082, 6.196, 2.014], [10.144, 2.864, 6.881], [9.391, 8.677, 8.064]], "Si": [[10.761, 6.438, 0.398], [3.987, 7.704, 2.865], [5.755, 3.52, 6.161]], "Zn": [[8.59, 10.078, 4.405], [3.227, 2.103, 2.066]]}}, "structure_relaxed_by_dft": {"cubic_cell_side_angstrom": 10.86, "positions_angstrom": {"Ga": [[1.052, 10.746, 3.398], [4.651, 0.424, 10.656], [8.855, 3.029, 1.935], [0.375, 2.02, 8.025]], "In": [[2.991, 2.615, 9.006], [4.931, 8.351, 0.038], [9.592, 9.986, 1.481], [1.08, 4.521, 3.022], [10.63, 9.512, 9.505], [5.828, 8.467, 6.031], [4.644, 4.462, 3.017], [3.134, 5.468, 0.221], [2.836, 9.206, 5.773], [7.825, 4.848, 4.467], [0.208, 4.785, 6.201], [3.221, 5.721, 5.64], [10.613, 9.878, 6.519], [7.353, 5.732, 0.56], [5.6, 3.438, 10.569], [1.841, 9.0, 0.806], [2.892, 2.015, 5.295], [2.043, 7.172, 8.412], [7.682, 1.152, 10.679], [5.368, 6.011, 8.382], [8.754, 7.142, 6.624], [7.144, 7.714, 3.197], [8.839, 4.351, 8.983], [8.245, 1.549, 7.392], [10.057, 1.964, 4.711], [0.388, 1.825, 0.634], [7.461, 9.01, 9.085], [5.2, 0.431, 7.811], [5.128, 10.525, 2.901], [10.659, 7.417, 3.706]], "O": [[3.295, 3.936, 4.545], [7.252, 3.313, 6.702], [4.325, 6.41, 3.802], [1.899, 5.443, 7.285], [0.45, 10.596, 0.384], [9.709, 5.622, 7.671], [6.636, 9.602, 4.204], [1.349, 6.097, 4.498], [4.054, 1.297, 3.613], [1.579, 0.078, 5.188], [6.083, 1.712, 9.47], [0.986, 2.636, 9.687], [0.777, 3.248, 4.678], [2.007, 2.363, 7.161], [8.914, 2.306, 9.241], [3.055, 7.304, 1.556], [3.59, 8.971, 3.776], [3.999, 4.344, 9.434], [9.134, 0.476, 5.817], [6.763, 7.533, 7.703], [6.832, 4.9, 9.435], [3.979, 2.156, 0.33], [5.525, 9.833, 9.585], [1.26, 8.445, 6.796], [3.557, 0.65, 9.044], [7.164, 10.631, 7.571], [7.085, 6.93, 5.166], [3.736, 9.984, 0.935], [10.614, 3.532, 1.672], [0.958, 9.023, 2.758], [7.495, 3.452, 0.781], [10.738, 0.271, 8.149], [6.0, 3.819, 4.511], [3.947, 6.961, 9.633], [5.027, 4.851, 6.702], [9.653, 8.55, 5.242], [8.943, 8.525, 2.72], [3.963, 7.457, 6.601], [4.815, 2.175, 6.469], [1.514, 1.325, 2.366], [6.859, 7.59, 10.652], [10.052, 0.191, 3.439], [9.185, 1.305, 1.231], [9.596, 5.781, 4.962], [8.589, 3.038, 3.741], [5.39, 8.188, 2.163], [4.595, 10.136, 6.202], [5.189, 5.083, 1.076], [8.651, 10.129, 10.405], [1.206, 6.01, 10.375], [9.396, 5.595, 10.686], [6.1, 0.406, 1.171], [10.501, 8.036, 0.278], [7.525, 5.776, 2.611], [1.766, 8.815, 9.578], [2.762, 4.151, 1.853], [0.106, 6.177, 1.994], [10.065, 2.895, 6.86], [9.371, 8.658, 8.03]], "Si": [[10.716, 6.412, 0.382], [3.971, 7.676, 2.866], [5.728, 3.483, 6.129]], "Zn": [[8.552, 10.044, 4.39], [3.227, 2.097, 2.058]]}}, "run_times": ["r²SCAN response to a field in our DFT code, 4 runs (98 to 100 atoms): 27 to 32 s each on one H100."]}